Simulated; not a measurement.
{"series": "Capture at the levels of C_O–Si_Ga in β-Ga₂O₃", "what_changes": "the charge", "about": "These values are gathered from the members' own records, and the series may have further members that aren't given here. A pair of members is compared in the methods that have both. The methods disagree on it if two put it in opposite orders, each by more than any stated margin, and it's otherwise too close to tell if one is within that margin. Signs are counted likewise. A percentage is null where the mean size is within the margin. Agreement between methods doesn't show that they're right.", "quantities": [{"quantity": "the level above the valence band, in eV", "methods_and_checks": ["DFT, in supercells of 120 to 224 sites, with the screened hybrid HSE06, r²SCAN with 1/ε∞ of exact exchange (DD-r²SCAN), the middle-range hybrid HISS and plain r²SCAN. Each has its own band edges and its own curves, along the line between the two charges' minima. A small v is a vacancy. HSE06's levels passed their lab check, missing 55 measured ones, mostly in Si, Ge and GaN, by 0.13 eV on average (10% of the gap), while HISS's and r²SCAN's failed it. HSE06's differences within a host missed by 0.14 eV, nearly their own mean size, its only three in oxides were about 0.4 eV too shallow, and no gate oxide or silicon nitride was checked."], "members": [{"member": "(+3/+2)", "note": "It lies on site 1 of Ga's 2 kinds (4 O at a mean 1.84 Å in the crystal) and site 1 of O's 3 kinds (3 Ga at a mean 1.91 Å in the crystal). +3 is never the stable charge. +2 is never the stable charge. Its own record has further notes.", "HSE06": 2.24, "DD-r²SCAN": 2.87, "HISS": 2.89, "r²SCAN": 1.28}, {"member": "(+1/0)", "note": "It lies on site 1 of Ga's 2 kinds (4 O at a mean 1.84 Å in the crystal) and site 3 of O's 3 kinds (3 Ga at a mean 1.87 Å in the crystal). Its own record has further notes.", "HSE06": 3.01, "DD-r²SCAN": 3.48, "HISS": 3.57, "r²SCAN": 1.94}], "agreement": {"margin": 0.03, "all methods": {"on_each_member's_sign": {"disagree": 0}, "on_each_pair's_order": {"disagree": 0}}, "DD-r²SCAN against HSE06": {"on_each_member's_sign": {"disagree": 0}, "on_each_pair's_order": {"disagree": 0}, "mean_difference": 0.55, "mean_absolute_difference_as_percent_of_the_mean_size": 21.0, "mean_absolute_difference_in_changes_between_members_as_percent_of_their_mean_size": 20.8}, "HISS against HSE06": {"on_each_member's_sign": {"disagree": 0}, "on_each_pair's_order": {"disagree": 0}, "mean_difference": 0.605, "mean_absolute_difference_as_percent_of_the_mean_size": 23.0, "mean_absolute_difference_in_changes_between_members_as_percent_of_their_mean_size": 11.7}, "r²SCAN against HSE06": {"on_each_member's_sign": {"disagree": 0}, "on_each_pair's_order": {"disagree": 0}, "mean_difference": -1.02, "mean_absolute_difference_as_percent_of_the_mean_size": 38.7, "mean_absolute_difference_in_changes_between_members_as_percent_of_their_mean_size": 14.3}}}, {"quantity": "the mean of the two charges' relaxation energies, in eV", "methods_and_checks": ["DFT, in supercells of 120 to 224 sites, with the screened hybrid HSE06, r²SCAN with 1/ε∞ of exact exchange (DD-r²SCAN), the middle-range hybrid HISS and plain r²SCAN. Each has its own band edges and its own curves, along the line between the two charges' minima. A small v is a vacancy. These missed their lab check: 20 in HSE06, mostly in GaN, were too large by 0.17 eV on average (53% of their mean), as an offset and not a factor, though changes within a host were good to 28%."], "members": [{"member": "(+3/+2)", "note": "It lies on site 1 of Ga's 2 kinds (4 O at a mean 1.84 Å in the crystal) and site 1 of O's 3 kinds (3 Ga at a mean 1.91 Å in the crystal). +3 is never the stable charge. +2 is never the stable charge. Its own record has further notes.", "HSE06": 1.36, "DD-r²SCAN": 1.45, "HISS": 1.48, "r²SCAN": 1.27}, {"member": "(+1/0)", "note": "It lies on site 1 of Ga's 2 kinds (4 O at a mean 1.84 Å in the crystal) and site 3 of O's 3 kinds (3 Ga at a mean 1.87 Å in the crystal). Its own record has further notes. HSE06's, DD-r²SCAN's, HISS's and r²SCAN's rest on an extended curve.", "r²SCAN": 2.03}]}, {"quantity": "the classical barrier to capturing an electron, in eV, where the level is in the gap and the curves give one under 2.5", "methods_and_checks": ["DFT, in supercells of 120 to 224 sites, with the screened hybrid HSE06, r²SCAN with 1/ε∞ of exact exchange (DD-r²SCAN), the middle-range hybrid HISS and plain r²SCAN. Each has its own band edges and its own curves, along the line between the two charges' minima. A small v is a vacancy. These missed their lab check: half of 16 in HSE06 were 0.12 to 2.3 eV where the measured activation energy is under 0.09, so a high one doesn't show that the real capture is slow."], "members": [{"member": "(+3/+2)", "note": "It lies on site 1 of Ga's 2 kinds (4 O at a mean 1.84 Å in the crystal) and site 1 of O's 3 kinds (3 Ga at a mean 1.91 Å in the crystal). +3 is never the stable charge. +2 is never the stable charge. Its own record has further notes. HSE06's, DD-r²SCAN's and r²SCAN's rest on an extended curve.", "HSE06": 0.08, "r²SCAN": 0.05}, {"member": "(+1/0)", "note": "It lies on site 1 of Ga's 2 kinds (4 O at a mean 1.84 Å in the crystal) and site 3 of O's 3 kinds (3 Ga at a mean 1.87 Å in the crystal). Its own record has further notes. HSE06's, DD-r²SCAN's and HISS's rest on an extended curve."}]}]}